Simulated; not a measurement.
{"fragment": "HCOO", "formula": "CHO2", "covered_by": "PhEt*, 3 in the cell, or 1.8 a nm²", "abbreviations": {"PhEt": "ethylbenzene, C8H10"}, "face": "Ru(10-15)", "about": "Part of a network of reactions for the thermal atomic layer deposition of Ru on itself. The slab was cut from the crystal at rev-vdW-DF2's lattice (a = 2.711, c = 4.276 Å), and is 7.2 Å thick, with its lowest 50% of atoms held. It has narrow (0001) terraces, between steps of both close-packed sorts. In rev-vdW-DF2's tests of this slab with Cl, CO and an adatom, a finer k-mesh than the energies' moved an energy of adsorption by up to 0.01 eV (0.6%), a wider cell (where the site was the same) by 0.01 eV (0.6%), and more held layers by 0.13 eV (7.0%), where the percentages are of those energies' mean size.", "method": "Plane-wave PAW DFT in our DFT code. rev-vdW-DF2 made the structures and vibrations, from starts that learned potentials proposed, and r²SCAN+rVV10, optB88-vdW and RPBE are single points on those structures. optB88-vdW is close kin to rev-vdW-DF2, so their agreement shows little. RPBE has no dispersion, so it binds large fragments too weakly, to the slab and to each other. A star marks what is adsorbed. Energies are electronic, with no zero-point energy unless they say so. PET-MAD ran with D3 dispersion. The slab is Ru100, with its lowest 50 atoms held, in a cell of 1.69 nm² by 25 Å, with a dipole correction. Its k-mesh is 2×2 shifted for structures and 2×2 shifted for energies, which are extrapolated from a Gaussian smearing of 0.2 eV. Each energy had a search for lower electronic states. rev-vdW-DF2's also tested for a magnet, and the other methods have spin only where it found one. In a bond or a structure the slab's atoms are marked (s) and the layer's (l), and z is from the slab's highest atom under the layer alone. Atoms count as bonded within 1.22 times the sum of their covalent radii plus 0.1 Å, and hollows of different stacking aren't told apart. Wavenumbers are with the slab held still, so by the reduced mass the stretch of a bond to one of its atoms is too low, by up to about half where that atom is much the lighter. The layer is held still too, so the stretch of a heavy atom's bond to one of its light atoms can be several times too low. The layer's copies are spectators, and whatever the equation names is added to them. Every structure has that same count, which stay whole on the slab but are arranged anew, and its energy is taken against the layer alone, as its own search arranged it, which needn't be the lowest way. What is added can squeeze the spectators into the rest of a small cell, which can cost more than on a wide face at this coverage. Only a metal atom that is added, bare or in a complex, may bond to spectators, and not if one of its ligands is their like. Any other bond to one counts as another species, and so as another step. Whether such a layer would form, or last at a process's temperature, isn't tested here.", "the_layer_alone_in_rev-vdW-DF2": {"copies_by_their_bonds": {"C to 1 Ru (×6)": 2, "C to 1 Ru (×5)": 1}}, "known_errors": ["Against 9 binding energies of H, O and small molecules on Ru, Rh and Ir, derived from measurements, the mean absolute error was 0.33 eV (29% of the mean size) in rev-vdW-DF2, 0.49 (43%) in r²SCAN+rVV10, 0.33 (29%) in optB88-vdW and 0.29 (25%) in RPBE. In rev-vdW-DF2, all of them were too strong. RPBE's error is mostly that of NH₃ and two alkanes, which it binds too weakly or not at all. In rev-vdW-DF2, 7 differences between them of over 0.2 eV (0.61 on average) were 25% off, and 100% had the right sign. So rev-vdW-DF2 missed our pass mark (0.2 eV and 25%, with differences under 50% off and 85% right in sign). Trends between faces are barely tested. No measured case had a halogen, a precursor or a large ligand, or was on Mo or a compound.", "That check is of clean faces. Among spectators only two values were checked, water's binding among O on Ru and CO's barrier to burning among O on Rh (with 0.44 of a layer, against the measured 0.5), and the mean absolute error was 0.18 eV (20% of the mean size) in rev-vdW-DF2, 0.33 (37%) in r²SCAN+rVV10, 0.18 (21%) in optB88-vdW and 0.27 (30%) in RPBE. These are too few for a pass.", "A lower arrangement may exist. A fragment that is no step's reactant has seldom had such a start.", "Of 161 random states and tops on covered faces, a search twice as long from another seed found one lower by over 0.1 eV for 29 (18%), by 1.12 eV at most, and only a higher one for 25. It found one for 1 of the 2 that had none.", "In 14 random cases with no spin in the narrower cells, VASP's r²SCAN+rVV10 gave the saddles' heights over their two ends within 0.008 eV of this program's on average (1.0% of their mean size), and 0.04 eV at worst."], "search": "The learned potential PET-MAD relaxed 66 starts, and then 32 changes to the lowest. Some were set aside, as it bonded to a spectator (4 starts). Another learned potential relaxed the lowest again. DFT relaxed 4 of the proposed structures.", "reaction": "2 H2O(g) + CH4(g) → HCOO* + 3.5 H2(g)", "its_energy_eV": {"covered": {"rev-vdW-DF2": -0.25, "r²SCAN+rVV10": -0.11, "optB88-vdW": -0.32, "RPBE": 0.44, "range": "0.76 eV, 271% of their mean size (0.21 eV without RPBE)", "signs": "differ, but only by RPBE's"}, "clean": {"rev-vdW-DF2": 0.05, "r²SCAN+rVV10": 0.09, "optB88-vdW": -0.08, "RPBE": 0.8}}, "rise_from_the_clean_face_eV": {"rev-vdW-DF2": -0.3, "r²SCAN+rVV10": -0.2, "optB88-vdW": -0.24, "RPBE": -0.36, "range": "0.16 eV, 58% of their mean size (0.10 eV without RPBE)", "signs": "agree"}, "in_rev-vdW-DF2": {"bonded": "O to 1 Ru (×2)", "bonded_on_the_clean_face": "O to 1 Ru (×2)", "bonds_to_the_slab_Å": {"O1–Ru(s)": [2.1], "O4–Ru(s)": [2.1]}, "own_bonds_Å": {"O1–C2": 1.27, "C2–H3": 1.11, "C2–O4": 1.27}, "bader_charge_e": -0.66, "bader_charges_e": {"O1": -1.14, "C2": 1.56, "H3": 0.05, "O4": -1.14}, "work_function_eV": {"the_layer_alone": 3.6, "with_it": 3.56}, "wavenumbers_cm-1": "62 124 132 299 306 334 734 943 1282 1326 1488 2927", "to_the_nearest_spectators_Å": ["O4–H(l) 2.44", "O4–H(l) 2.80", "C2–H(l) 3.95"], "structure_Å": "O1 0.00 0.00 1.89; C2 0.53 -1.00 2.45; H3 0.41 -1.07 3.55; O4 1.18 -1.94 1.90; Ru(s) 0.21 0.37 -0.17; Ru(s) 1.52 -1.98 -0.18; H(l) -0.57 -3.49 1.21; H(l) 1.98 -4.57 2.42; H(l) 4.27 0.28 2.27"}, "notes": ["Some of the clean face's values are from a cell of another width."], "run_times": ["a search for a fragment's layers with the learned potential PET-MAD (190 atoms): 4,506 s on 16 vCPUs (AMD EPYC).", "anneals by molecular dynamics, and relaxations with a learned potential, and not DFT (154 atoms): 36 s on one shared H100.", "relaxations with a learned potential, and not DFT, 2 runs (154 to 158 atoms): 2 to 3 s each on one shared H100.", "rev-vdW-DF2 relaxation of a slab in our DFT code, 8 runs (154 to 158 atoms): 422 to 1,952 s each on 16 vCPUs (AMD EPYC, Intel Xeon).", "rev-vdW-DF2 single point on a slab in our DFT code, with a search for lower electronic states, 4 runs (154 to 158 atoms): 62 to 994 s each on 16 vCPUs (AMD EPYC, Intel Xeon).", "a search for a fragment's poses with the learned potential PET-MAD (104 atoms): 633 s on 16 vCPUs (Intel Xeon).", "a search for a fragment's poses among spectators with the learned potential PET-MAD (158 atoms): 874 s on 16 vCPUs (Intel Xeon).", "r²SCAN+rVV10 single point on a slab in our DFT code, with a search for lower electronic states, 2 runs (154 to 158 atoms): 461 to 474 s each on 16 vCPUs (AMD EPYC, Intel Xeon).", "optB88-vdW single point on a slab in our DFT code, with a search for lower electronic states, 2 runs (154 to 158 atoms): 95 to 121 s each on 16 vCPUs (AMD EPYC).", "RPBE single point on a slab in our DFT code, with a search for lower electronic states, 2 runs (154 to 158 atoms): 116 to 196 s each on 16 vCPUs (AMD EPYC, Intel Xeon).", "rev-vdW-DF2 force constants of an adsorbate by finite differences in our DFT code (158 atoms): 1,481 s on 16 vCPUs (Intel Xeon)."]}